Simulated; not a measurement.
{"formula": "C13H14BClN4O4", "space_group": "P-1", "property": "electric field gradients and quadrupole couplings", "method": {"name": "r²SCAN+rVV10", "program": "dft", "known_error": "In our tests on 74 crystals, 83 quadrupole couplings of various elements lay typically 10% from the measured ones, and within 25% four times in five, though small ones can be far off."}, "notes": ["The gradients are for atoms at rest. Vzz is the tensor's principal value of largest size. A coupling is the size of eQVzz/h, for the isotope's tabulated quadrupole moment Q (Stone, IAEA, INDC(NDS)-0833, 2021). A site's number counts its element's sites in the structure's order.", "Our tests had no ²H, and no ¹⁴N in a molecule. Where water or a CH₃, NH₃ or NH₄ group turns, a measured coupling is an average, and can be far smaller.", "The remaining notes are on the crystal's structure and ground state.", "In a crystal of molecules, the gap in r²SCAN+rVV10 was typically 35 to 45% narrower than by G₀W₀ in our tests."], "caution": "Some of these results are doubtful; see the notes after them.", "structure": {"cell": {"a": 7.393, "b": 9.35, "c": 11.545, "alpha": 84.38, "beta": 74.59, "gamma": 68.68}, "sites": [["C", "2i", 0.0102, 0.2943, 0.3901], ["C", "2i", 0.0383, 0.1901, 0.3032], ["C", "2i", 0.0151, 0.7614, 0.8046], ["C", "2i", 0.0749, 0.5501, 0.6329], ["C", "2i", 0.0972, 0.6051, 0.826], ["C", "2i", 0.1302, 0.4959, 0.7406], ["C", "2i", 0.2539, 0.6757, 0.1608], ["C", "2i", 0.3784, 0.3987, 0.1263], ["C", "2i", 0.399, 0.5055, 0.3098], ["C", "2i", 0.3898, 0.8666, 0.5701], ["C", "2i", 0.4798, 0.3512, 0.3451], ["C", "2i", 0.5003, 0.122, 0.0915], ["C", "2i", 0.4914, 0.7704, 0.725], ["H", "2i", -0.0082, 0.8452, 0.8707], ["H", "2i", 0.051, 0.2542, 0.4742], ["H", "2i", 0.1004, 0.4672, 0.5654], ["H", "2i", 0.1363, 0.5688, 0.911], ["H", "2i", 0.1143, 0.7307, 0.227], ["H", "2i", 0.2257, 0.6701, 0.0741], ["H", "2i", 0.2891, 0.3249, 0.9192], ["H", "2i", 0.3044, 0.1132, 0.6893], ["H", "2i", 0.3288, 0.9471, 0.5046], ["H", "2i", 0.3536, 0.7392, 0.1547], ["H", "2i", 0.3716, 0.1419, 0.0554], ["H", "2i", 0.3682, 0.891, 0.9831], ["H", "2i", 0.4416, 0.6613, 0.4849], ["H", "2i", 0.4731, 0.9815, 0.854], ["B", "2i", 0.2265, 0.3182, 0.7609], ["O", "2i", 0.241, 0.2235, 0.674], ["O", "2i", 0.29, 0.2552, 0.8615], ["O", "2i", 0.3328, 0.4224, 0.0293], ["O", "2i", 0.37, 0.6224, 0.3643], ["N", "2i", 0.3486, 0.5188, 0.1996], ["N", "2i", 0.4105, 0.9063, 0.6726], ["N", "2i", 0.4617, 0.2517, 0.1664], ["N", "2i", 0.4523, 0.7147, 0.5557], ["Cl", "2i", 0.1422, -0.0058, 0.3285]], "relaxed_in": "r²SCAN+rVV10", "starting_structure": "a measured one from the Crystallography Open Database"}, "values": {"sites": {"C1": {"Vzz_1e21_V_per_m2": 2.51, "asymmetry": 0.3}, "C2": {"Vzz_1e21_V_per_m2": -3.68, "asymmetry": 0.59}, "C3": {"Vzz_1e21_V_per_m2": 2.31, "asymmetry": 0.37}, "C4": {"Vzz_1e21_V_per_m2": 3.32, "asymmetry": 0.12}, "C5": {"Vzz_1e21_V_per_m2": 3.36, "asymmetry": 0.12}, "C6": {"Vzz_1e21_V_per_m2": 3.49, "asymmetry": 0.51}, "C7": {"Vzz_1e21_V_per_m2": 3.98, "asymmetry": 0.07}, "C8": {"Vzz_1e21_V_per_m2": 1.64, "asymmetry": 0.93}, "C9": {"Vzz_1e21_V_per_m2": -2.48, "asymmetry": 0.98}, "C10": {"Vzz_1e21_V_per_m2": -2.42, "asymmetry": 0.44}, "C11": {"Vzz_1e21_V_per_m2": 2.06, "asymmetry": 0.2}, "C12": {"Vzz_1e21_V_per_m2": 3.96, "asymmetry": 0.25}, "C13": {"Vzz_1e21_V_per_m2": -1.81, "asymmetry": 0.16}, "H1": {"Vzz_1e21_V_per_m2": 2.9, "asymmetry": 0.07, "isotope": "2H", "quadrupole_coupling_size_MHz": 0.2, "highest_NQR_line_MHz": 0.154}, "H2": {"Vzz_1e21_V_per_m2": 2.82, "asymmetry": 0.08, "isotope": "2H", "quadrupole_coupling_size_MHz": 0.195, "highest_NQR_line_MHz": 0.15}, "H3": {"Vzz_1e21_V_per_m2": 2.86, "asymmetry": 0.04, "isotope": "2H", "quadrupole_coupling_size_MHz": 0.198, "highest_NQR_line_MHz": 0.15}, "H4": {"Vzz_1e21_V_per_m2": 2.77, "asymmetry": 0.08, "isotope": "2H", "quadrupole_coupling_size_MHz": 0.191, "highest_NQR_line_MHz": 0.147}, "H5": {"Vzz_1e21_V_per_m2": 2.69, "asymmetry": 0.08, "isotope": "2H", "quadrupole_coupling_size_MHz": 0.186, "highest_NQR_line_MHz": 0.143}, "H6": {"Vzz_1e21_V_per_m2": 2.83, "asymmetry": 0.06, "isotope": "2H", "quadrupole_coupling_size_MHz": 0.195, "highest_NQR_line_MHz": 0.15}, "H7": {"Vzz_1e21_V_per_m2": 3.65, "asymmetry": 0.06, "isotope": "2H", "quadrupole_coupling_size_MHz": 0.252, "highest_NQR_line_MHz": 0.193}, "H8": {"Vzz_1e21_V_per_m2": 3.2, "asymmetry": 0.08, "isotope": "2H", "quadrupole_coupling_size_MHz": 0.221, "highest_NQR_line_MHz": 0.17}, "H9": {"Vzz_1e21_V_per_m2": 2.85, "asymmetry": 0.09, "isotope": "2H", "quadrupole_coupling_size_MHz": 0.197, "highest_NQR_line_MHz": 0.152}, "H10": {"Vzz_1e21_V_per_m2": 2.75, "asymmetry": 0.09, "isotope": "2H", "quadrupole_coupling_size_MHz": 0.19, "highest_NQR_line_MHz": 0.147}, "H11": {"Vzz_1e21_V_per_m2": 2.77, "asymmetry": 0.08, "isotope": "2H", "quadrupole_coupling_size_MHz": 0.192, "highest_NQR_line_MHz": 0.148}, "H12": {"Vzz_1e21_V_per_m2": 2.77, "asymmetry": 0.08, "isotope": "2H", "quadrupole_coupling_size_MHz": 0.191, "highest_NQR_line_MHz": 0.148}, "H13": {"Vzz_1e21_V_per_m2": 2.63, "asymmetry": 0.18, "isotope": "2H", "quadrupole_coupling_size_MHz": 0.182, "highest_NQR_line_MHz": 0.144}, "H14": {"Vzz_1e21_V_per_m2": 2.7, "asymmetry": 0.08, "isotope": "2H", "quadrupole_coupling_size_MHz": 0.186, "highest_NQR_line_MHz": 0.144}, "B": {"Vzz_1e21_V_per_m2": 3.01, "asymmetry": 0.3, "isotope": "11B", "quadrupole_coupling_size_MHz": 2.95, "highest_NQR_line_MHz": 1.5}, "O1": {"Vzz_1e21_V_per_m2": 10.1, "asymmetry": 0.09, "isotope": "17O", "quadrupole_coupling_size_MHz": 6.22, "highest_NQR_line_MHz": 1.86}, "O2": {"Vzz_1e21_V_per_m2": 10.7, "asymmetry": 0.18, "isotope": "17O", "quadrupole_coupling_size_MHz": 6.6, "highest_NQR_line_MHz": 1.97}, "O3": {"Vzz_1e21_V_per_m2": -13.0, "asymmetry": 0.72, "isotope": "17O", "quadrupole_coupling_size_MHz": 8.05, "highest_NQR_line_MHz": 2.23}, "O4": {"Vzz_1e21_V_per_m2": -13.6, "asymmetry": 0.52, "isotope": "17O", "quadrupole_coupling_size_MHz": 8.41, "highest_NQR_line_MHz": 2.41}, "N1": {"Vzz_1e21_V_per_m2": -7.39, "asymmetry": 0.17, "isotope": "14N", "quadrupole_coupling_size_MHz": 3.65, "highest_NQR_line_MHz": 2.89}, "N2": {"Vzz_1e21_V_per_m2": -6.65, "asymmetry": 0.5, "isotope": "14N", "quadrupole_coupling_size_MHz": 3.29, "highest_NQR_line_MHz": 2.87}, "N3": {"Vzz_1e21_V_per_m2": -8.06, "asymmetry": 0.05, "isotope": "14N", "quadrupole_coupling_size_MHz": 3.98, "highest_NQR_line_MHz": 3.04}, "N4": {"Vzz_1e21_V_per_m2": -4.18, "asymmetry": 0.79, "isotope": "14N", "quadrupole_coupling_size_MHz": 2.07, "highest_NQR_line_MHz": 1.96}, "Cl": {"Vzz_1e21_V_per_m2": 34.4, "asymmetry": 0.13, "Vzz_axis": "towards a neighbouring C", "isotope": "35Cl", "quadrupole_coupling_size_MHz": 67.9, "highest_NQR_line_MHz": 34.1}}}, "ground_state": {"method": "r²SCAN+rVV10", "program": "dft", "energy_above_hull_meV_per_atom": 224, "magnetic_order": "none"}, "notes_on_the_results": {"notes": ["By Löwdin's projections, Cl's p orbital along the axis of Vzz holds 1.27 electrons, and the two across it 1.93 each on average. These counts move charge from anions to cations, so they compare only between sites with like neighbours, and to about 0.03 electron. In our tests such counts followed large changes of a gradient, but not always those of about 10%.", "Where the asymmetry is near 1, Vzz's sign and axis say little.", "The remaining notes are on the crystal's structure and ground state.", "Its volume ends 8% smaller than in the measured structure from which it began. The calculation leaves out thermal and zero-point expansion."]}, "run_times": {"this_property": ["r²SCAN+rVV10 single point with electric field gradients (74 atoms, 60 k-points): 31 s on 16 vCPUs (AMD EPYC).", "r²SCAN+rVV10 single point (74 atoms, 60 k-points): 54 s on 16 vCPUs (AMD EPYC).", "Together these used 23 vCPU-minutes."]}}